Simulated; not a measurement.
{"formula": "Mn3Pd2Pt3", "space_group": "Cmmm", "property": "plasma frequency and Fermi velocity", "method": {"name": "r²SCAN", "program": "The DFT code and BoltzTraP2 26.3.1", "known_error": "In our tests on 28 metals, its plasma frequencies missed the measured ones by 13% in the median and were mostly too high, most of all in the magnets Fe and FeSn, at 1.7 and 2.6 times the measured."}, "notes": ["BoltzTraP2 interpolated the bands from 723 irreducible k-points. The sums over the Fermi surface are at 300 K, without spin–orbit coupling. The plasma frequency is Drude's, unscreened. All electrons are taken to have one mean free path λ, which isn't calculated. Correlations that make electrons heavier are left out.", "These are the figures of the magnetic order that is given, and can change much with that order.", "The remaining notes are on the crystal's structure and ground state.", "r²SCAN can give a metal moments that are too large, or that the real one lacks, and can choose the wrong order.", "r²SCAN's large moments on Mn made several metals' volumes over 5% too large in our tests."], "structure": {"cell": {"a": 7.579, "b": 7.897, "c": 3.969}, "sites": [["Mn", "2a", 0, 0, 0], ["Mn", "4j", 0, 0.2642, 0.5], ["Pd", "4h", 0.2343, 0, 0.5], ["Pt", "2b", 0.5, 0, 0], ["Pt", "4e", 0.25, 0.25, 0]], "relaxed_in": "r²SCAN", "starting_structure": "a calculated one from the Open Quantum Materials Database"}, "values": {"plasma_frequency_eV": 4.29, "rms_fermi_velocity_1e5_m_per_s": 4.68, "resistivity_times_mean_free_path_1e-16_ohm_m2": 14.6, "lowest_plasma_frequency_eV": 3.99, "highest_plasma_frequency_eV": 4.7, "resistivity_times_mean_free_path_along_best_axis_1e-16_ohm_m2": 12.4, "resistivity_times_mean_free_path_along_worst_axis_1e-16_ohm_m2": 16.7, "spin_polarisation_of_current_percent": 33}, "ground_state": {"method": "r²SCAN", "program": "dft", "energy_above_hull_meV_per_atom": 14, "magnetic_order": "ferrimagnetic"}, "notes_on_the_results": {"notes": ["The plasma frequency is 4.70 eV along b, 4.13 along a and 3.99 along c, with a root mean square of 4.29.", "The resistivity times λ is 12.4 × 10⁻¹⁶ Ω m² along b, 15.3 along c and 16.7 along a, with a harmonic mean of 14.6.", "The mean plasma frequency is 3.50 eV for the majority spin and 2.47 eV for the minority spin, which add in squares. In these sums the two spins have 0.19 and 0.29 states per eV and atom, with root-mean-square velocities of 6.10 and 3.46 × 10⁵ m/s. With one relaxation time, the current's spin polarisation is 33%, in favour of the majority spin."]}, "run_times": {"this_property": ["r²SCAN single point with band energies, 6 runs (8 atoms, 800 k-points, spin-polarised): from 18 s (bands at 112 k-points) to 32 s (bands at 320 k-points) on 16 vCPUs (AMD EPYC), summing to 2.4 min.", "BoltzTraP2, band interpolation and Boltzmann transport, 3 runs (8 atoms, 13 bands): from 13 s (112 irreducible k-points) to 24 s (723 irreducible k-points) on 4 vCPUs (AMD EPYC), summing to 51 s.", "Together these used 42 vCPU-minutes."]}}